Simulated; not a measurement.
{"formula": "Ag2Mn2GeS6", "space_group": "C2/m", "property": "refractive index and optical absorption", "method": {"name": "r²SCAN by independent particles, moved to HSE06's gap, without excitons, local fields, phonons or spin–orbit coupling", "program": "dft", "known_error": "We have no test on magnets, and in our tests on 54 other crystals with direct gaps over 1.2 eV, it missed the refractive index measured below the gap by 3% on average."}, "notes": ["HSE06 can hold up moments and open a false gap in a compound that is really a metal, as many with one d electron or a mixed valence are.", "The onsets share the error of HSE06's gap. In our tests on 44 magnetic insulators of 3d metals, HSE06 missed the measured gap, mostly an edge of absorption, by 0.7 eV on average, and was usually too wide.", "The remaining notes are on the crystal's structure and ground state.", "r²SCAN can choose the wrong magnetic order, or give one to a crystal that really has none."], "caution": "Some of these results are doubtful; see the notes after them.", "structure": {"cell": {"a": 6.373, "b": 10.261, "c": 6.699, "beta": 101.33}, "sites": [["Ag", "4g", 0, 0.1573, 0], ["Mn", "4h", 0, 0.3362, 0.5], ["Ge", "2c", 0, 0, 0.5], ["S", "4i", 0.7068, 0, 0.6958], ["S", "8j", -0.184, 0.1676, 0.2897]], "relaxed_in": "r²SCAN", "starting_structure": "a calculated one from the Alexandria database"}, "values": {"refractive_index_at_long_wavelengths": 3.46, "electronic_permittivity": 12.0, "refractive_index_at_589_nm": 3.14, "refractive_index_at_589_nm_by_polarisation": {"at 14° from a": 2.44, "at 26° from c": 3.26, "at 16° from b": 3.62}, "birefringence_at_long_wavelengths": 0.581, "birefringence_at_589_nm": 1.182, "abbe_number": null, "onset_of_direct_absorption_at_1_per_μm_eV": 1.07, "onset_above_band_gap_eV": 0.26, "onset_of_direct_absorption_at_10_per_μm_eV": 1.27, "direct_absorption_at_589_nm_per_μm": 17, "efficiency_of_an_ideal_solar_cell_0.5_μm_thick_by_direct_absorption_percent": 22.1}, "ground_state": {"method": "r²SCAN", "program": "dft", "energy_above_hull_meV_per_atom": 61, "magnetic_order": "antiferromagnetic"}, "notes_on_the_results": {"notes": ["Every transition is moved up by 0.56 eV, which makes the least direct gap 1.00 eV, as in HSE06. The band gap in HSE06 is 0.81 eV, and without phonons nothing is absorbed between the two.", "The transition across r²SCAN's least direct gap is weak: its Kane energy 2|p|²/m is 0.02 eV, as a mean over polarisations. The first transition at that point whose mean Kane energy is 1 eV or more lies 2.98 eV higher.", "Some polarisation reaches 1 per μm at 1.05 eV, and at 1.20 eV all of them do, a spread of 0.15 eV. The first polarisation lies at 42° from a and the last at 16° from c, 87° apart.", "Up to 8 eV, the mean ε₂, smoothed, has peaks of 9.5 at 1.5 eV, 8.5 at 2.8 eV and 8.4 at 4.0 eV.", "Light of 589 nm lies above the direct gap, so the index there is the real part of a complex one, which we haven't tested and which can change fast with the wavelength. The mean index rises by 0.2895 from 656 to 486 nm, for an Abbe number of 7.4, which doesn't count, since the crystal absorbs at or near those wavelengths.", "Sunlight (AM1.5G) offers 53.8 mA/cm² above the band gap of 0.81 eV, of which a film 500 nm thick on a mirror, with no reflection at its front, absorbs 45.8 by direct transitions. With only the radiative loss of a perfect absorber with that gap, a film's efficiency would be 22.1%. That is as uncertain as the absorption near the edge.", "The shift exceeds the gap that it corrects, so the strength of the absorption near the edge is uncertain. Where that absorption is strong, the index is uncertain too, even at long wavelengths. In a magnet one shift for all transitions is crude, and those within an ion's own shell, which colour many such crystals, are missing. Its magnetic order, with its orbitals, has less symmetry than the given structure, and so adds to any difference between polarisations. Domains, or warmth, would average that part out.", "The remaining notes are on the crystal's structure and ground state.", "The crystal's relaxation moved far from the starting structure.", "Without a U, the gap in r²SCAN of a compound with moments on an open d shell can be several times too narrow."]}, "run_times": {"this_property": ["HSE06 single point with band energies (22 atoms, 18 k-points, bands at 12 k-points, spin-polarised): 2.1 min on 16 vCPUs (AMD EPYC).", "PBEsol+U single point, 2 runs (22 atoms, 8 k-points, spin-polarised): 15 to 16 s each on 4 vCPUs (AMD EPYC).", "PBEsol+U search for the lowest filling of the orbitals (22 atoms, 8 k-points, spin-polarised, light settings): 24 s on 4 vCPUs (AMD EPYC).", "HSE06 single point with band energies (22 atoms, 18 k-points, bands at 12 k-points, spin-polarised): 25 min on 16 vCPUs (AMD EPYC).", "r²SCAN single point with independent-particle optics, 2 runs (22 atoms, 224 k-points, spin-polarised): 3.6 min (1 k-point for the optics, 47 empty bands) and 98 min (103 empty bands) on 16 vCPUs (AMD EPYC).", "Together these used 34 vCPU-hours."]}}